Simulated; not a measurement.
{"fragment": "AlH(N(CH3)3)", "formula": "AlC3H10N", "face": "Ni(111)", "about": "Part of a network of reactions for the thermal atomic layer deposition of Ni on itself. The slab was cut from the crystal at rev-vdW-DF2's lattice (a = 3.497 Å), and is 6.1 Å thick, with its lowest 50% of atoms held. It's a magnet in rev-vdW-DF2, with up to 0.7 μB on an atom, and the learned potentials that proposed its structures take no spin. In rev-vdW-DF2's tests of this slab with Cl, CO and an adatom, a finer k-mesh than the energies' moved an energy of adsorption by up to 0.01 eV (0.8%), a wider cell (where the site was the same) by 0.007 eV (0.4%), and more held layers by 0.01 eV (0.6%), where the percentages are of those energies' mean size. r²SCAN+rVV10 makes the clean slab a stronger magnet than rev-vdW-DF2 does (0.81 μB an atom against 0.65), and can stand apart on it: counted from CH₄ and H₂, it puts a C atom 0.48 eV higher, against at most 0.13 on the pure metals without spin.", "method": "Plane-wave PAW DFT. rev-vdW-DF2 made the structures and vibrations, from starts that learned potentials proposed, and r²SCAN+rVV10, optB88-vdW and RPBE are single points on those structures. optB88-vdW is close kin to rev-vdW-DF2, so their agreement shows little, and RPBE has no dispersion, so it binds large fragments too weakly. A star marks what is adsorbed. Each fragment is alone in its cell on a clean face, where a film that grows is crowded and rough. Energies are electronic, with no zero-point energy unless they say so. The slab is Ni64, with its lowest 32 atoms held, in a cell of 0.85 nm² by 25 Å, with a dipole correction. Its k-mesh is 2×2 shifted for structures and 3×3 shifted for energies, which are extrapolated from a Gaussian smearing of 0.2 eV. Each energy had a search for lower electronic states. rev-vdW-DF2's also tested for a magnet, and the other methods have spin only where it found one. Free molecules and solids were relaxed in rev-vdW-DF2 too, in cells and meshes of their own, and each method has one cutoff for them and the slab. Atoms count as bonded within 1.22 times the sum of their covalent radii plus 0.1 Å, and hollows of different stacking aren't told apart. Wavenumbers are with the slab held still, so by the reduced mass the stretch of a bond to one of its atoms is too low, by up to about half where that atom is much the lighter.", "search": "The learned potential PET-MAD relaxed 112 starts, which were made by docking it at random sites. It then tried 96 changes to the lowest. Another learned potential relaxed 144 more starts. DFT relaxed 5 of the proposed structures.", "known_errors": ["Against 9 binding energies of H, O and small molecules on Ru, Rh and Ir, derived from measurements, the mean absolute error was 0.33 eV (29% of the mean size) in rev-vdW-DF2, 0.49 (43%) in r²SCAN+rVV10, 0.33 (29%) in optB88-vdW and 0.29 (25%) in RPBE. In rev-vdW-DF2, all of them were too strong. RPBE's error is mostly that of NH₃ and two alkanes, which it binds too weakly or not at all. In rev-vdW-DF2, 7 differences between them of over 0.2 eV (0.61 on average) were 25% off, and 100% had the right sign. So rev-vdW-DF2 missed our pass mark (0.2 eV and 25%, with differences under 50% off and 85% right in sign). Trends between faces are barely tested. No measured case had a halogen, a precursor or a large ligand, or was on Mo or a compound.", "In all 26 whole reactions that were checked against tabulated enthalpies (of metal halides, carbonyls and RuO₄), all four methods put the way from the gaseous precursor to the film too far uphill, by a mean 1.6 to 1.9 eV a molecule (47% to 57% of the mean size). Their spread doesn't show this error, and how it's shared among the steps is unknown.", "A random 75 early fragments were searched again, about three times as hard and from another seed. In rev-vdW-DF2 that found a state over 0.1 eV lower (3% of a mean formation energy) in 6 of them, by at most 0.8 eV. The larger ones among them had had about 50 to 65 starts on PET-MAD, where later ones have 112."], "first_starts_that_became_something_else_on_PET-MAD": {"Al(N(CH3)3)* + H*": 57}, "formation_energy_eV": {"reaction": "Al(solid) + 3 CH4(g) + NH3(g) → AlH(N(CH3)3)* + 2.5 H2(g)", "rev-vdW-DF2": 0.29, "r²SCAN+rVV10": 0.59, "optB88-vdW": 0.17, "RPBE": 1.95, "range": "1.78 eV, 237% of their mean size (0.42 eV without RPBE)", "signs": "agree"}, "in_rev-vdW-DF2": {"bonded": "Al to 3 Ni; H to 1 Ni", "bonds_to_the_slab_Å": {"Al1–Ni(s)": [2.25, 2.26, 2.27], "H15–Ni(s)": [1.56]}, "own_bonds_Å": {"Al1–N6": 2.01, "C2–N6": 1.49, "N6–C7": 1.49, "N6–C11": 1.49, "Al1–H15": 1.88}, "bader_charge_e": 1.38, "bader_charges_e": {"Al1": 1.85, "C2": 0.27, "N6": -1.17, "C7": 0.28, "C11": 0.27}, "work_function_eV": {"clean": 5.33, "with_it": 2.62}, "d_band_centre_of_the_bonded_atoms_when_clean_eV": -1.46, "moment_of_the_cell_μB": {"clean": 41.45, "with_it": 40.07}, "largest_move_of_a_slab_atom_Å": 0.12, "wavenumbers_cm-1": "38 50 54 136 143 152 231 238 257 278 280 311 405 406 408 541 708 793 973 982 1037 1082 1083 1223 1226 1227 1394 1394 1423 1429 1432 1434 1450 1454 1462 1549 2923 2925 2931 3008 3010 3010 3033 3036 3038", "structure_Å": "Al1 0.00 0.00 1.67; C2 1.57 0.45 4.00; H3 1.79 0.29 5.07; H4 1.46 1.52 3.79; H5 2.40 0.05 3.39; N6 0.32 -0.27 3.64; C7 -0.83 0.28 4.40; H8 -0.67 0.13 5.48; H9 -0.94 1.35 4.19; H10 -1.75 -0.24 4.09; C11 0.47 -1.73 3.89; H12 0.66 -1.90 4.96; H13 -0.45 -2.25 3.58; H14 1.30 -2.11 3.28; H15 -0.04 1.88 1.63; Ni(s) 1.29 -0.65 -0.05; Ni(s) -0.03 1.62 0.09; Ni(s) -1.35 -0.64 -0.02"}, "doubts": ["Some of these results are doubtful; see the notes after them."], "notes_on_the_results": {"doubts": ["In DFT 2 of its 5 starts didn't stay whole, and the lowest of those became Al(N(CH3)3)* + H*, so this minimum may be a high and short-lived one, whose energy is no guide to how strongly the face binds it."]}, "run_times": ["a search for a fragment's poses with the learned potential PET-MAD (79 atoms): 1,150 s on 16 vCPUs (Intel Xeon).", "relaxations with a learned potential, and not DFT (79 atoms): 23 s on one shared H100.", "rev-vdW-DF2 relaxation of a slab, 6 runs (64 to 79 atoms): 78 to 1,150 s each on 16 vCPUs (AMD EPYC, Intel Xeon).", "rev-vdW-DF2 single point on a slab, with a search for lower electronic states, 3 runs (64 to 79 atoms): 123 to 395 s each on 16 vCPUs (AMD EPYC, Intel Xeon).", "r²SCAN+rVV10 single point on a slab, with a search for lower electronic states, 2 runs (64 to 79 atoms): 859 to 1,228 s each on 16 vCPUs (AMD EPYC).", "optB88-vdW single point on a slab, with a search for lower electronic states, 2 runs (64 to 79 atoms): 324 to 463 s each on 16 vCPUs (AMD EPYC, Intel Xeon).", "RPBE single point on a slab, with a search for lower electronic states, 2 runs (64 to 79 atoms): 187 to 317 s each on 16 vCPUs (Intel Xeon).", "rev-vdW-DF2 force constants of an adsorbate by finite differences in the DFT code, 3 runs (79 atoms): 618 to 865 s each on 16 vCPUs (AMD EPYC, Intel Xeon)."]}